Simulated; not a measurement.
{"formula": "MgAg3Zn8", "space_group": "P3m1", "property": "plasma frequency and Fermi velocity", "method": {"name": "r²SCAN", "program": "The DFT code and BoltzTraP2 26.3.1", "known_error": "In our tests on 28 metals, its plasma frequencies missed the measured ones by 13% in the median and were mostly too high, most of all in the magnets Fe and FeSn, at 1.7 and 2.6 times the measured."}, "notes": ["BoltzTraP2 interpolated the bands from 991 irreducible k-points. The sums over the Fermi surface are at 300 K, without spin–orbit coupling. The plasma frequency is Drude's, unscreened. All electrons are taken to have one mean free path λ, which isn't calculated. Correlations that make electrons heavier are left out."], "structure": {"cell": {"a": 5.046, "c": 8.285}, "sites": [["Mg", "1a", 0, 0, 0], ["Ag", "1a", 0, 0, 0.3718], ["Ag", "1b", "1/3", "2/3", 0.4995], ["Ag", "1b", "1/3", "2/3", 0.882], ["Zn", "1c", "2/3", "1/3", 0.4406], ["Zn", "1c", "2/3", "1/3", 0.9392], ["Zn", "3d", 0.497, 0.503, 0.1923], ["Zn", "3d", 0.8366, 0.1634, 0.6884]], "relaxed_in": "r²SCAN", "starting_structure": "a calculated one from the Alexandria database"}, "values": {"plasma_frequency_eV": 5.77, "rms_fermi_velocity_1e5_m_per_s": 9.79, "resistivity_times_mean_free_path_1e-16_ohm_m2": 15.6, "lowest_plasma_frequency_eV": 5.16, "highest_plasma_frequency_eV": 6.82, "resistivity_times_mean_free_path_along_best_axis_1e-16_ohm_m2": 11.2, "resistivity_times_mean_free_path_along_worst_axis_1e-16_ohm_m2": 19.4}, "ground_state": {"method": "r²SCAN", "program": "dft", "energy_above_hull_meV_per_atom": 3, "magnetic_order": "none"}, "notes_on_the_results": {"notes": ["The plasma frequency is 5.16 eV in the ab plane and 6.82 along c, with a root mean square of 5.77. On their own k-mesh, these sums have 0.20 states per eV and atom at the Fermi level.", "The resistivity times λ is 19.4 × 10⁻¹⁶ Ω m² in the ab plane and 11.2 along c, with a harmonic mean of 15.6."]}, "run_times": {"this_property": ["r²SCAN single point with band energies (12 atoms, 288 k-points, bands at 54 k-points): 23 s on 4 vCPUs (AMD EPYC).", "r²SCAN single point with band energies, 6 runs (12 atoms, 288 k-points): from 17 s (bands at 147 k-points) to 60 s (bands at 991 k-points) on 16 vCPUs (AMD EPYC), summing to 3.2 min.", "BoltzTraP2, band interpolation and Boltzmann transport, 4 runs (12 atoms, 4 bands): from 9 s (54 irreducible k-points) to 12 s (991 irreducible k-points) on 4 vCPUs (AMD EPYC), summing to 39 s.", "Together these used 56 vCPU-minutes."]}}